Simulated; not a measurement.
{"formula": "Li2InAlTe4", "space_group": "I-4", "property": "band gap under pressure", "method": {"name": "r²SCAN+rVV10, from cells of slightly less and more volume with the shape and atoms relaxed, at 0 K", "program": "dft", "known_error": "In our tests of r²SCAN on nine mostly stiff crystals without moments, the gap's dE/d ln V was on average 1.0 eV from the measured one and its dE/dP 7 meV per GPa, though a soft crystal's error per GPa can be many times that."}, "notes": ["The slopes leave out spin–orbit coupling, which can change them.", "The remaining notes are on the crystal's structure and ground state.", "The gap in r²SCAN+rVV10 is typically 20 to 30% too narrow, by our tests.", "With spin–orbit coupling a gap in r²SCAN+rVV10 is usually too narrow, so it needn't be nearer the real one than the gap without."], "caution": "Some of these results are doubtful; see the notes after them.", "structure": {"cell": {"a": 6.399, "c": 12.169}, "sites": [["Li", "2a", 0, 0, 0], ["Li", "2c", 0, 0.5, 0.25], ["In", "2b", 0, 0, 0.5], ["Al", "2d", 0, 0.5, 0.75], ["Te", "8g", 0.2365, 0.2547, 0.8694]], "relaxed_in": "r²SCAN+rVV10", "starting_structure": "a calculated one, made by putting other elements into a structure from the Materials Project or the Crystallography Open Database and relaxing it with the learned potential PET-OMat"}, "values": {"gap_slope_with_pressure_meV_per_GPa": -22.5, "gap_slope_with_log_volume_eV": 0.66, "least_direct_gap_slope_with_log_volume_eV": -2.17, "hydrostatic_bulk_modulus_GPa": 29.6}, "ground_state": {"method": "r²SCAN+rVV10", "program": "dft", "energy_above_hull_meV_per_atom": 0, "band_gap_eV": 2.12, "band_gap_with_spin_orbit_eV": 1.9, "magnetic_order": "none"}, "notes_on_the_results": {"notes": ["With 2% less and more volume (steps of 0.02 in ln V), and the shape and atoms relaxed, the pressure changes by +0.61 and −0.57 GPa, which is a bulk modulus of 29.6 GPa. Each 1% of volume changes a by 0.39% and c by 0.22%.", "The r²SCAN+rVV10 gap changes by −15 meV when squeezed and by +12 meV when stretched, so dE/d ln V is 0.66 eV and dE/dP is −22.5 meV per GPa.", "The least direct gap changes by +41 meV when squeezed and by −46 meV when stretched, so its dE/d ln V is −2.17 eV and its dE/dP is 73.4 meV per GPa.", "A slope of under 1 eV in the volume is within the method's error, so even its sign is unsure."]}, "run_times": {"this_property": ["r²SCAN+rVV10 relaxation in a fixed cell, 5 runs (8 atoms, 144 k-points): from 7 s (1 step) to 18 s (2 steps) on 16 vCPUs (Intel Xeon), summing to 66 s.", "r²SCAN+rVV10 single point with band energies, 3 runs (8 atoms, 36 k-points, bands at 37 k-points): 21 to 22 s each on 4 vCPUs (Intel Xeon), summing to 64 s.", "Together these used 22 vCPU-minutes."]}}